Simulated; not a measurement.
{"formula": "CoGa4", "space_group": "Im-3m", "property": "magnetic ground state among collinear orders", "method": {"name": "r²SCAN", "program": "dft", "known_error": "On metals of V to Ni other than oxides and halides in our tests, it told rightly whether a magnet has a net moment or is an antiferromagnet in 82 of 96, made strong magnets' net moments 14% too large on average, and gave moments to 13 of 22 that have no magnetic order. Its competing phases and elements may have used any of our builds. Put on one zero, their energies agreed within 0.13 meV per atom in nine of ten, but about one magnetic run in fifty ended in another state."}, "notes": ["The moments are spins alone, and a site's is that within a sphere whose radius is about 0.4 of its atom's shortest bond.", "Moments that are too large can reverse the polarisation's sign, as they do in iron.", "r²SCAN puts the magnetic metals Cr, Fe and Co too low in energy beside many of their compounds, so one that has been made can seem unstable, most of all where that element is among its competing phases.", "In our tests r²SCAN made most magnetic metals' net moments too large, a few by over half. A weak moment can be several times too large, and even a large one may not be real."], "caution": "Some of these results are doubtful; see the notes after them.", "values": {"magnetic_order": "ferromagnetic", "kind_of_order_is_decided_in_this_method": true, "net_moment_μB_per_formula_unit": 1.05, "magnetisation_T": 0.15, "site_moments_μB": {"Co": 0.93}, "spin_polarisation_at_fermi_level_percent": -13, "list_of_orders": [{"order": "parallel spins", "energy_meV_per_magnetic_atom": 0}, {"order": "spins opposed in half of the Co–Co pairs at 4.77 Å and all at 5.50 Å", "energy_meV_per_magnetic_atom": 44}, {"order": "spins opposed in 1/4 of the Co–Co pairs at 4.77 Å and 1/3 at 5.50 Å (0.7 μB on Co)", "energy_meV_per_magnetic_atom": 59}, {"order": "spins opposed in half of the Co–Co pairs at 4.77 Å and 2/3 at 5.50 Å (0.4 μB on Co)", "energy_meV_per_magnetic_atom": 80}]}, "structure": {"cell": {"a": 5.504}, "sites": [["Co", "2a", 0, 0, 0], ["Ga", "8c", 0.25, 0.25, 0.25]], "relaxed_in": "r²SCAN", "starting_structure": "a guess, made by putting other elements into another crystal's structure, and relaxing or resizing it with learned potentials"}, "ground_state": {"method": "r²SCAN", "program": "dft", "energy_above_hull_meV_per_atom": 69}, "notes_on_the_results": {"notes": ["By their coarse meshes of k-points, the list's energies can be several meV off.", "The polarisation is averaged over about 0.1 eV, and is negative since it favours the minority spin.", "This is the lowest state found from six collinear starts. The list's distances and energies, per Co, are from rougher runs with fewer k-points, on the structure relaxed from parallel spins. With the full k-points, and relaxed only where that promised a gain, the best other state of short period (spins opposed in half of the pairs at 4.77 Å and 2/3 at 5.50 Å) lies 72 meV per Co higher. An order that turns over less often, as with two layers up and two down, or unevenly, as with one spin in four, lies closer to parallel spins, at +44 meV per Co in the rougher runs, but isn't counted as the best other state. At least one more order whose period is longer than the shortest in its direction lies closer too, and isn't counted either. The list leaves out the state without moments, which lies at +84."]}}